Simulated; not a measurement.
{"formula": "C7H7NO2S", "space_group": "P2_1/c", "property": "effective masses", "method": {"name": "r²SCAN+rVV10 without spin–orbit coupling or phonons, as the bare bands' conductivity masses, averaged over each edge's carriers at 300 K", "program": "The DFT code and BoltzTraP2 26.3.1"}, "notes": ["A carrier's mass is the harmonic mean over directions.", "The distance to the next band is the least at one k-point, among the states within 0.1 eV of the edge.", "A density-of-states mass gives the effective density of states at 300 K, and can lie under the conductivity mass where a band isn't parabolic.", "Values are capped at 50 mₑ. A heavier mass is only rough, and the interpolation's noise can make it far too light.", "Coordinates of k are in the reciprocal axes of the conventional cell.", "The remaining notes are on the crystal's structure and ground state.", "In a crystal of molecules, the gap in r²SCAN+rVV10 was typically 35 to 45% narrower than by G₀W₀ in our tests."], "values": {"electron_mass_mₑ": 37, "electron_masses_by_direction_mₑ": {"at 12° from the normal to the ab plane": 30, "at 12° from a": 37, "along b": 50}, "electron_density_of_states_mass_mₑ": 22, "effective_density_of_conduction_states_at_300_K_per_cm3": 2.6e+21, "conduction_bottom_at": "zone-boundary point k = (0.5, 0.5, 0)", "distance_to_the_next_conduction_band_eV": 0.0, "hole_mass_mₑ": 14, "hole_masses_by_direction_mₑ": {"at 5° from [101]": 5.5, "at 5° from [10−1]": 32, "along b": "over 50"}, "hole_density_of_states_mass_mₑ": 11, "effective_density_of_valence_states_at_300_K_per_cm3": 9.3e+20, "valence_top_at": "Γ", "distance_to_the_next_valence_band_eV": 0.0}, "structure": {"cell": {"a": 6.62, "b": 16.354, "c": 7.78, "beta": 122.11}, "sites": [["C", "4e", 0.0942, 0.1116, 0.2504], ["C", "4e", 0.1651, 0.672, 0.9592], ["C", "4e", 0.2483, 0.0763, 0.184], ["C", "4e", 0.2876, 0.5697, 0.7963], ["C", "4e", 0.3315, -0.0014, 0.2083], ["C", "4e", 0.3246, 0.7036, 0.9147], ["C", "4e", 0.3924, 0.6461, 0.8209], ["H", "4e", 0.0958, 0.6023, 0.3613], ["H", "4e", 0.1357, 0.0827, 0.392], ["H", "4e", 0.0802, 0.7035, 0.0264], ["H", "4e", 0.1255, 0.1771, 0.2769], ["H", "4e", 0.3892, 0.7658, 0.9481], ["H", "4e", 0.4461, 0.5143, 0.6509], ["H", "4e", 0.4851, 0.1581, 0.7284], ["O", "4e", 0.2244, 0.1995, 0.0338], ["O", "4e", 0.461, 0.1084, 0.0325], ["N", "4e", 0.3165, 0.1309, 0.0782], ["S", "4e", 0.1003, 0.5721, 0.8898]], "relaxed_in": "r²SCAN+rVV10", "starting_structure": "a measured one from the Crystallography Open Database"}, "ground_state": {"method": "r²SCAN+rVV10", "program": "dft", "energy_above_hull_meV_per_atom": 399, "magnetic_order": "none"}, "notes_on_the_results": {"notes": ["Two bands meet at the conduction bottom, to within 5 meV.", "Holes, whose edge lies at Γ: 5.53 mₑ at 5° from [101], 31.6 at 5° from [10−1] and 130 along b, with a harmonic mean of 13.6. Their density-of-states mass, with all bands and valleys, is 11.1 mₑ. At the edge's own wavevector, the next band lies 0.01 eV lower. Among the states within 0.1 eV of the edge, that vertical distance falls to zero.", "The remaining notes are on the crystal's structure and ground state.", "Its volume ends 9% smaller than in the measured structure from which it began. The calculation leaves out thermal and zero-point expansion."], "on_the_method": {"known_error": "We have no test on crystals of molecules or on bands as narrow as its electrons' and holes', whose masses depend strongly on the functional, and whose real carriers often hop as small polarons."}}, "run_times": {"this_property": ["r²SCAN+rVV10 single point with band energies, 6 runs (72 atoms, 16 k-points): from 11 s (bands at 1 k-point) to 78 s (bands at 320 k-points) on 16 vCPUs, summing to 3.8 min.", "BoltzTraP2, band interpolation and Boltzmann transport (72 atoms, 8 bands, 159 irreducible k-points): 3 s on 4 vCPUs (AMD EPYC).", "Together these used 60 vCPU-minutes."]}}